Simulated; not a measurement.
{"formula": "NaSc(HPO4)2", "space_group": "Cc", "property": "electric field gradients and quadrupole couplings", "method": {"name": "r²SCAN", "program": "dft", "known_error": "In our tests on 74 crystals, 83 quadrupole couplings of various elements lay typically 10% from the measured ones, and within 25% four times in five, though small ones can be far off."}, "notes": ["The gradients are for atoms at rest. Vzz is the tensor's principal value of largest size. A coupling is the size of eQVzz/h, for the isotope's tabulated quadrupole moment Q (Stone, IAEA, INDC(NDS)-0833, 2021). A site's number counts its element's sites in the structure's order.", "Our tests had no ²H. Where water or a CH₃, NH₃ or NH₄ group turns, a measured coupling is an average, and can be far smaller.", "The remaining notes are on the crystal's structure and ground state.", "The gap in r²SCAN is typically 20 to 30% too narrow, by our tests."], "caution": "Some of these results are doubtful; see the notes after them.", "values": {"sites": {"Na1": {"Vzz_1e21_V_per_m2": -0.99, "asymmetry": 0.86, "Vzz_axis": "at 30° to its shortest bond (to O)", "isotope": "23Na", "quadrupole_coupling_size_MHz": 2.49, "highest_NQR_line_MHz": 1.39}, "Na2": {"Vzz_1e21_V_per_m2": -1.22, "asymmetry": 0.51, "Vzz_axis": "at 23° to its shortest bond (to O)", "isotope": "23Na", "quadrupole_coupling_size_MHz": 3.08, "highest_NQR_line_MHz": 1.6}, "Sc1": {"Vzz_1e21_V_per_m2": -2.1, "asymmetry": 0.62, "isotope": "45Sc", "quadrupole_coupling_size_MHz": 11.1, "highest_NQR_line_MHz": 2.29}, "Sc2": {"Vzz_1e21_V_per_m2": 1.13, "asymmetry": 0.33, "isotope": "45Sc", "quadrupole_coupling_size_MHz": 6.0, "highest_NQR_line_MHz": 1.27}, "H1": {"Vzz_1e21_V_per_m2": 4.0, "asymmetry": 0.1, "isotope": "2H", "quadrupole_coupling_size_MHz": 0.276, "highest_NQR_line_MHz": 0.214}, "H2": {"Vzz_1e21_V_per_m2": 3.15, "asymmetry": 0.14, "isotope": "2H", "quadrupole_coupling_size_MHz": 0.217, "highest_NQR_line_MHz": 0.171}, "H3": {"Vzz_1e21_V_per_m2": 3.34, "asymmetry": 0.12, "isotope": "2H", "quadrupole_coupling_size_MHz": 0.231, "highest_NQR_line_MHz": 0.18}, "H4": {"Vzz_1e21_V_per_m2": 3.22, "asymmetry": 0.11, "isotope": "2H", "quadrupole_coupling_size_MHz": 0.223, "highest_NQR_line_MHz": 0.173}, "P1": {"Vzz_1e21_V_per_m2": 2.56, "asymmetry": 0.05}, "P2": {"Vzz_1e21_V_per_m2": 2.35, "asymmetry": 0.2}, "P3": {"Vzz_1e21_V_per_m2": 3.22, "asymmetry": 0.15}, "P4": {"Vzz_1e21_V_per_m2": 2.84, "asymmetry": 0.12}, "O1": {"Vzz_1e21_V_per_m2": 8.71, "asymmetry": 0.19, "isotope": "17O", "quadrupole_coupling_size_MHz": 5.39, "highest_NQR_line_MHz": 1.61}, "O2": {"Vzz_1e21_V_per_m2": 8.64, "asymmetry": 0.26, "isotope": "17O", "quadrupole_coupling_size_MHz": 5.35, "highest_NQR_line_MHz": 1.58}, "O3": {"Vzz_1e21_V_per_m2": 8.97, "asymmetry": 0.29, "isotope": "17O", "quadrupole_coupling_size_MHz": 5.55, "highest_NQR_line_MHz": 1.64}, "O4": {"Vzz_1e21_V_per_m2": 8.7, "asymmetry": 0.08, "isotope": "17O", "quadrupole_coupling_size_MHz": 5.39, "highest_NQR_line_MHz": 1.61}, "O5": {"Vzz_1e21_V_per_m2": 13.1, "asymmetry": 0.87, "isotope": "17O", "quadrupole_coupling_size_MHz": 8.09, "highest_NQR_line_MHz": 2.19}, "O6": {"Vzz_1e21_V_per_m2": 8.7, "asymmetry": 0.22, "isotope": "17O", "quadrupole_coupling_size_MHz": 5.39, "highest_NQR_line_MHz": 1.6}, "O7": {"Vzz_1e21_V_per_m2": 12.4, "asymmetry": 0.79, "isotope": "17O", "quadrupole_coupling_size_MHz": 7.67, "highest_NQR_line_MHz": 2.1}, "O8": {"Vzz_1e21_V_per_m2": 8.77, "asymmetry": 0.13, "isotope": "17O", "quadrupole_coupling_size_MHz": 5.43, "highest_NQR_line_MHz": 1.62}, "O9": {"Vzz_1e21_V_per_m2": 8.56, "asymmetry": 0.21, "isotope": "17O", "quadrupole_coupling_size_MHz": 5.3, "highest_NQR_line_MHz": 1.57}, "O10": {"Vzz_1e21_V_per_m2": 9.13, "asymmetry": 0.23, "isotope": "17O", "quadrupole_coupling_size_MHz": 5.65, "highest_NQR_line_MHz": 1.68}, "O11": {"Vzz_1e21_V_per_m2": 11.8, "asymmetry": 0.97, "isotope": "17O", "quadrupole_coupling_size_MHz": 7.28, "highest_NQR_line_MHz": 1.94}, "O12": {"Vzz_1e21_V_per_m2": 9.05, "asymmetry": 0.07, "isotope": "17O", "quadrupole_coupling_size_MHz": 5.6, "highest_NQR_line_MHz": 1.68}, "O13": {"Vzz_1e21_V_per_m2": 8.82, "asymmetry": 0.15, "isotope": "17O", "quadrupole_coupling_size_MHz": 5.46, "highest_NQR_line_MHz": 1.63}, "O14": {"Vzz_1e21_V_per_m2": 8.6, "asymmetry": 0.08, "isotope": "17O", "quadrupole_coupling_size_MHz": 5.32, "highest_NQR_line_MHz": 1.6}, "O15": {"Vzz_1e21_V_per_m2": 12.4, "asymmetry": 0.95, "isotope": "17O", "quadrupole_coupling_size_MHz": 7.65, "highest_NQR_line_MHz": 2.04}, "O16": {"Vzz_1e21_V_per_m2": 8.86, "asymmetry": 0.17, "isotope": "17O", "quadrupole_coupling_size_MHz": 5.49, "highest_NQR_line_MHz": 1.64}}}, "structure": {"cell": {"a": 10.41, "b": 16.367, "c": 9.067, "beta": 122.83}, "sites": [["Na", "4a", 0, 0.1726, 0], ["Na", "4a", 0.0625, 0.311, 0.5822], ["Sc", "4a", 0.4321, 0.1118, 0.3296], ["Sc", "4a", 0.4593, 0.3645, 0.8644], ["H", "4a", 0.2472, 0.0615, 0.9674], ["H", "4a", 0.2437, 0.384, 0.1572], ["H", "4a", 0.3259, 0.4915, 0.4528], ["H", "4a", 0.3732, 0.0783, 0.7653], ["P", "4a", 0.1182, 0.0018, 0.7166], ["P", "4a", 0.139, 0.4838, 0.6911], ["P", "4a", 0.2646, 0.2749, 0.0404], ["P", "4a", 0.3352, 0.1904, 0.6165], ["O", "4a", 0.0022, 0.0411, 0.5411], ["O", "4a", 0.0504, 0.0766, 0.2363], ["O", "4a", 0.0979, 0.4543, 0.0461], ["O", "4a", 0.0972, 0.2939, 0.9], ["O", "4a", 0.1462, 0.0663, 0.8612], ["O", "4a", 0.1656, 0.1915, 0.5489], ["O", "4a", 0.2292, 0.4646, 0.3658], ["O", "4a", 0.2449, 0.4163, 0.702], ["O", "4a", 0.2724, 0.0144, 0.2377], ["O", "4a", 0.2815, 0.1898, 0.1179], ["O", "4a", 0.3154, 0.6626, 0.6978], ["O", "4a", 0.3676, 0.2859, 0.9711], ["O", "4a", 0.362, 0.1594, 0.478], ["O", "4a", 0.4089, 0.2739, 0.68], ["O", "4a", 0.4204, 0.1328, 0.7847], ["O", "4a", 0.4959, 0.0559, 0.1678]], "relaxed_in": "r²SCAN", "starting_structure": "a measured one from the Crystallography Open Database"}, "ground_state": {"method": "r²SCAN", "program": "dft", "energy_above_hull_meV_per_atom": 0, "magnetic_order": "none"}, "notes_on_the_results": {"notes": ["Where the asymmetry is near 1, Vzz's sign and axis say little."]}, "run_times": {"this_property": ["r²SCAN single point with electric field gradients (56 atoms, 4×4×4 k-mesh): 33 s on 16 vCPUs (AMD EPYC)."]}}